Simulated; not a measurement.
{"formula": "Mg2Pb", "space_group": "Fm-3m", "property": "relaxed structure and ground state", "method": {"name": "r²SCAN+D4", "program": "dft", "in_general": "The crystal is relaxed with density functional theory in a plane-wave PAW code, using r²SCAN+D4, with spin. That is r²SCAN, a meta-GGA functional, with the D4 correction for dispersion forces. DFT starts from a learned potential's guess (PET-MAD or PET-OMat) where that lies near the starting structure, and from the starting structure too where the guess goes far. A few collinear magnetic orders are tried wherever a moment survives, and the relaxation keeps the starting symmetry unless such an order lowers it. All this is at 0 K, for perfectly ordered crystals, without zero-point energy, spin–orbit coupling or a Hubbard U. D4 adds an attraction between pairs of atoms, whose strength goes by their elements, their numbers of neighbours and their estimated charges, and a term for triples. For many elements the pairs' strength can change abruptly with the number of neighbours, which put steps of up to 40 meV per atom in the energies of their measured crystals as we scaled the cells. Such steps turned up with Be, Na, Mg, K, Ca, Cr, Mn, Fe, Co, Ni, Rb, Sr, Tc, Ru, Pd, In, Sn, Cs, Ba, Eu, Re, Os, Tl and Pb, though seldom with some of them. Smaller ones, of up to about 7 meV per atom, also turned up with some of the other elements, most often Mo and W.", "caveats": ["Spin–orbit coupling, which is left out, may narrow or close this gap. In our tests on 186 insulators with lead, pooled over methods from PBE and r²SCAN to hybrids and G₀W₀, it took 0.3 eV off the gap in the median, and up to 1.4."]}, "notes": ["The dispersion term of r²SCAN+D4 can change abruptly with an atom's number of neighbours. As we scaled measured crystals' cells, this put steps of up to 29 meV per atom in the energies of some with Mg, and of up to 13 meV per atom in the energies of some with Pb. We didn't check this crystal or its elements' references for such a step. One could make its cell and energy wrong."], "structure": {"cell": {"a": 6.806}, "sites": [["Mg", "8c", 0.25, 0.25, 0.25], ["Pb", "4a", 0, 0, 0]], "relaxed_in": "r²SCAN+D4", "starting_structure": "a measured one from the Crystallography Open Database", "before_relaxation": {"space_group": "Fm-3m", "cell": {"a": 6.815}, "sites": [["Mg", "8c", 0.25, 0.25, 0.25], ["Pb", "4a", 0, 0, 0]]}}, "values": {"volume_Å3_per_atom": 26.27, "density_g_per_cm3": 5.39, "formation_energy_eV_per_atom": -0.186, "band_gap_eV": 0.26, "least_direct_gap_eV": 0.72, "magnetic_order": "none"}, "measured": ["Measured at an unlisted temperature: a = 6.815 Å (Fässler and Kronseder, Zeitschrift für Kristallographie - New Crystal Structures 214, 438, 1999; COD 8101623). The relaxed volume is 0.4% smaller."], "notes_on_the_results": {"notes": ["Relaxed Mg₂Pb: space group Fm-3m, 3 atoms in the primitive cell, 26.27 Å³ per atom, 5.39 g/cm³", "Neighbours: Mg has 4 Pb at 2.95 Å and 6 Mg at 3.40 Å. Pb has 8 Mg at 2.95 Å [cube].", "Formation energy: −0.186 eV per atom, from hcp Mg (space group P6_3/mmc) and fcc Pb (space group Fm-3m).", "Magnetism: no moments survive from a start with parallel spins.", "Band gap (r²SCAN+D4): 0.26 eV, indirect, from Γ to X. The least direct gap is 0.72 eV, at Γ. Spin–orbit coupling, which is left out, may narrow or close this gap. In our tests on 186 insulators with lead, pooled over methods from PBE and r²SCAN to hybrids and G₀W₀, it took 0.3 eV off the gap in the median, and up to 1.4."]}, "run_times": {"this_calculation": ["r²SCAN+D4 single point, 4 runs (3 atoms): from 1 s (5×5×5 k-mesh, light settings) to 3 s (5×5×5 k-mesh, spin-polarised) on 4 vCPUs (Intel Xeon), summing to 8 s.", "r²SCAN+D4 relaxation (3 atoms, 6×6×6 k-mesh, 4 steps): 15 s on 4 vCPUs (Intel Xeon).", "r²SCAN+D4 single point with band energies, 4 runs (3 atoms, 7×7×7 k-mesh): from 2 s (bands at 32 k-points) to 10 s (bands at 68 k-points) on 4 vCPUs (Intel Xeon), summing to 21 s.", "Together these used 2.9 vCPU-minutes."]}}